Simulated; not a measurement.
{"formula": "Zr3Cu2Ga4", "space_group": "C2/m", "property": "Bader charges", "method": {"name": "r²SCAN, with Bader's analysis of the density", "program": "our DFT code", "known_error": "In our tests on over 100 crystals, our DFT code's and VASP's mean charges of an element differed by 0.01 e in the median, and by about 0.3 e at most, in perchlorates, where our DFT code's match a calculation with all the electrons."}, "notes": ["Sites are numbered by element in the order of the structure's list, and are given only where an element's atoms differ by 0.05 e or more.", "A Bader charge is not an oxidation state: in a salt it's usually smaller, and in an alloy it also counts how the atoms share the space.", "Our own script averages the atoms' charges, and gives any maximum of the density on a bond between two like atoms of a non-metal or metalloid to those atoms.", "Electrons between the atoms, as in an electride, count as an atom's unless the density has a maximum there."], "structure": {"cell": {"a": 9.836, "b": 4.181, "c": 7.958, "beta": 112.47}, "sites": [["Zr", "2a", 0, 0, 0], ["Zr", "4i", 0.3509, 0, 0.3225], ["Cu", "4i", 0.3504, 0, 0.6821], ["Ga", "4i", 0.0775, 0, 0.4003], ["Ga", "4i", 0.2858, 0, 0.9403]], "relaxed_in": "r²SCAN", "starting_structure": "a calculated one from the Alexandria database"}, "values": {"mean_charges_e": {"Zr": 1.45, "Cu": -0.68, "Ga": -0.74}, "charges_of_unlike_sites_e": {"Ga1": -0.65, "Ga2": -0.84}, "mean_basin_volumes_Å3": {"Zr": 15.2, "Cu": 15.6, "Ga": 18.6}}, "ground_state": {"method": "r²SCAN", "program": "our DFT code", "energy_above_hull_meV_per_atom": 3, "magnetic_order": "none"}, "run_times": {"this_property": ["Our DFT code, r²SCAN single point with Bader charges (9 atoms, 675 k-points): 16 s on 16 vCPUs (AMD EPYC)."]}}